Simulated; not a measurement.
{"formula": "HfFeCoSn", "space_group": "F-43m", "property": "magnetic moments under pressure", "method": {"name": "r²SCAN, from cells of slightly less and more volume with the shape and atoms relaxed, at 0 K", "program": "dft", "known_error": "In our tests of r²SCAN on three strongly magnetic metals, the net moment's fall with pressure was within 12% of the measured one in two of them, but three times too small in YFe₂, and in 29 crystals whose d ln m/d ln V was 1 or more, another meta-GGA found no magnetic order in half, and typically differed by a factor of two in the rest."}, "notes": ["The values leave out spin–orbit coupling.", "The remaining notes are on the crystal's structure and ground state.", "r²SCAN puts the magnetic metals Cr, Fe and Co too low in energy beside many of their compounds, so one that has been made can seem unstable, most of all where that element is among its competing phases.", "r²SCAN can give a metal moments that are too large, or that the real one lacks, and can choose the wrong order."], "caution": "The crystal's structure or ground state is in some doubt; see the notes after the results.", "values": {"log_moment_slope_with_log_volume": 1.93, "hydrostatic_bulk_modulus_GPa": 148}, "structure": {"cell": {"a": 6.246}, "sites": [["Hf", "4a", 0, 0, 0], ["Fe", "4c", 0.25, 0.25, 0.25], ["Co", "4d", 0.75, 0.75, 0.75], ["Sn", "4b", 0.5, 0.5, 0.5]], "relaxed_in": "r²SCAN", "starting_structure": "a calculated one from the Open Quantum Materials Database"}, "ground_state": {"method": "r²SCAN", "program": "dft", "energy_above_hull_meV_per_atom": 76, "magnetic_order": "antiferromagnetic"}, "notes_on_the_results": {"notes": ["With 2% less and more volume (steps of 0.02 in ln V), and the shape and atoms relaxed, in the same magnetic order, the pressure changes by +3.12 and −2.82 GPa, which is a bulk modulus of 148 GPa.", "The integral of the spin density's size, which is 0.87 μB per atom, changes by −3.84% when squeezed and by +3.87% when stretched, so d ln m/d ln V is 1.93.", "The remaining notes are on the crystal's structure and ground state.", "In its magnetic order, a distortion strains the crystal by up to 2.1%, which is averaged out in the structure that is given."]}, "run_times": {"this_property": ["r²SCAN relaxation in a fixed cell, 5 runs (8 atoms, 720 k-points, spin-polarised, 1 step): 14 to 27 s each on 16 vCPUs, summing to 98 s."]}}